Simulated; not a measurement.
{"formula": "Fe2Ni3Pt", "space_group": "C2/m", "property": "Bader charges", "method": {"name": "r²SCAN, with Bader's analysis of the density", "program": "our DFT code", "known_error": "In our tests on over 100 crystals, our DFT code's and VASP's mean charges of an element differed by 0.01 e in the median, and by about 0.3 e at most, in perchlorates, where our DFT code's match a calculation with all the electrons."}, "notes": ["Sites are numbered by element in the order of the structure's list, and are given only where an element's atoms differ by 0.05 e or more.", "A Bader charge is not an oxidation state: in a salt it's usually smaller, and in an alloy it also counts how the atoms share the space.", "Our own script averages the atoms' charges, and gives any maximum of the density on a bond between two like atoms of a non-metal or metalloid to those atoms.", "Electrons between the atoms, as in an electride, count as an atom's unless the density has a maximum there.", "The values leave out spin–orbit coupling.", "The remaining notes are on the crystal's structure and ground state.", "r²SCAN puts the magnetic metals Cr, Fe and Co too low in energy beside many of their compounds, so one that has been made can seem unstable, most of all where that element is among its competing phases.", "r²SCAN can give a metal moments that are too large, or that the real one lacks, and can choose the wrong order."], "structure": {"cell": {"a": 13.193, "b": 3.554, "c": 7.369, "beta": 123.88}, "sites": [["Fe", "4i", 0.0871, 0, 0.2306], ["Fe", "4i", 0.2595, 0, 0.1513], ["Ni", "4i", 0.0838, 0, 0.6978], ["Ni", "4i", 0.2481, 0, 0.6187], ["Ni", "4i", 0.4182, 0, 0.5411], ["Pt", "4i", 0.4108, 0, 0.0395]], "relaxed_in": "r²SCAN", "starting_structure": "a calculated one from the Alexandria database"}, "values": {"mean_charges_e": {"Fe": 0.61, "Ni": -0.09, "Pt": -0.96}, "charges_of_unlike_sites_e": {"Ni1": -0.03, "Ni2": -0.14, "Ni3": -0.09}, "mean_basin_volumes_Å3": {"Fe": 10.1, "Ni": 11.2, "Pt": 17.8}}, "ground_state": {"method": "r²SCAN", "program": "our DFT code", "energy_above_hull_meV_per_atom": 64, "magnetic_order": "ferromagnetic"}, "run_times": {"this_property": ["Our DFT code, r²SCAN single point with Bader charges (12 atoms, 675 k-points, spin-polarised): 67 s on 16 vCPUs (AMD EPYC)."]}}